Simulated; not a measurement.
{"fragment": "MoOBr3", "formula": "MoOBr3", "face": "Mo(111)", "about": "Part of a network of reactions for the thermal atomic layer deposition of Mo on itself. The slab was cut from the crystal at rev-vdW-DF2's lattice (a = 3.149 Å), and is 9.7 Å thick, with its lowest 50% of atoms held. In rev-vdW-DF2 its surface energy is 8% above that of the lowest face that was tried, (110). In rev-vdW-DF2's tests of this slab with Cl, CO and an adatom, a finer k-mesh than the energies' moved an energy of adsorption by up to 0.03 eV (1.5%), a wider cell (where the site was the same) by 0.010 eV (0.6%), and more held layers by 0.06 eV (3.7%), where the percentages are of those energies' mean size.", "method": "Plane-wave PAW DFT. rev-vdW-DF2 made the structures and vibrations, from starts that learned potentials proposed, and r²SCAN+rVV10, optB88-vdW and RPBE are single points on those structures. optB88-vdW is close kin to rev-vdW-DF2, so their agreement shows little, and RPBE has no dispersion, so it binds large fragments too weakly. A star marks what is adsorbed. Each fragment is alone in its cell on a clean face, where a film that grows is crowded and rough. Energies are electronic, with no zero-point energy unless they say so. The slab is Mo84, with its lowest 42 atoms held, in a cell of 1.20 nm² by 25 Å, with a dipole correction. Its k-mesh is 2×2 shifted for structures and 3×3 shifted for energies, which are extrapolated from a Gaussian smearing of 0.2 eV. Each energy had a search for lower electronic states. rev-vdW-DF2's also tested for a magnet, and the other methods have spin only where it found one. Free molecules and solids were relaxed in rev-vdW-DF2 too, in cells and meshes of their own, and each method has one cutoff for them and the slab. Atoms count as bonded within 1.22 times the sum of their covalent radii plus 0.1 Å, and hollows of different stacking aren't told apart. Wavenumbers are with the slab held still, so by the reduced mass the stretch of a bond to one of its atoms is too low, by up to about half where that atom is much the lighter.", "search": "The learned potential PET-MAD relaxed 112 starts, which were made by docking it at random sites. It then tried 96 changes to the lowest. Another learned potential relaxed 144 more starts. DFT relaxed 3 of the proposed structures.", "known_errors": ["Against 9 binding energies of H, O and small molecules on Ru, Rh and Ir, derived from measurements, the mean absolute error was 0.33 eV (29% of the mean size) in rev-vdW-DF2, 0.49 (43%) in r²SCAN+rVV10, 0.33 (29%) in optB88-vdW and 0.29 (25%) in RPBE. In rev-vdW-DF2, all of them were too strong. RPBE's error is mostly that of NH₃ and two alkanes, which it binds too weakly or not at all. In rev-vdW-DF2, 7 differences between them of over 0.2 eV (0.61 on average) were 25% off, and 100% had the right sign. So rev-vdW-DF2 missed our pass mark (0.2 eV and 25%, with differences under 50% off and 85% right in sign). Trends between faces are barely tested. No measured case had a halogen, a precursor or a large ligand, or was on Mo or a compound.", "In all 26 whole reactions that were checked against tabulated enthalpies (of metal halides, carbonyls and RuO₄), all four methods put the way from the gaseous precursor to the film too far uphill, by a mean 1.6 to 1.9 eV a molecule (47% to 57% of the mean size). Their spread doesn't show this error, and how it's shared among the steps is unknown.", "A random 75 early fragments were searched again, about three times as hard and from another seed. In rev-vdW-DF2 that found a state over 0.1 eV lower (3% of a mean formation energy) in 6 of them, by at most 0.8 eV. The larger ones among them had had about 50 to 65 starts on PET-MAD, where later ones have 112."], "first_starts_that_became_something_else_on_PET-MAD": {"MoOBr* + 2 Br*": 62, "MoOBr2* + Br*": 40, "MoO* + 3 Br*": 5}, "adsorption_energy_eV": {"reaction": "MoOBr3(g) → MoOBr3*", "unpaired_electrons_in_the_gas": 1, "rev-vdW-DF2": -5.64, "r²SCAN+rVV10": -6.11, "optB88-vdW": -5.61, "RPBE": -3.79, "range": "2.32 eV, 44% of their mean size (0.50 eV without RPBE)", "signs": "agree"}, "formation_energy_eV": {"reaction": "Mo(solid) + 3 HBr(g) + H2O(g) → MoOBr3* + 2.5 H2(g)", "rev-vdW-DF2": -6.33, "r²SCAN+rVV10": -6.87, "optB88-vdW": -6.64, "RPBE": -4.71, "range": "2.16 eV, 35% of their mean size (0.54 eV without RPBE)", "signs": "agree"}, "desorption": {"about": "Whole, by detailed balance with an ideal gas, assuming that every collision sticks with no barrier, on 15 sites a nm². It may react sooner. The adsorbate's atoms vibrate harmonically on a rigid slab, with imaginary modes and those under 50 cm⁻¹ raised to that, which understates the entropy of what is loosely bound.", "°C": [200, 300, 400], "rev-vdW-DF2_zero_point_change_on_adsorbing_eV": 0.0, "free_energy_of_adsorption_at_10_Pa_eV": {"rev-vdW-DF2": [-4.15, -3.84, -3.55], "r²SCAN+rVV10": [-4.61, -4.31, -4.01], "optB88-vdW": [-4.12, -3.82, -3.52], "RPBE": [-2.3, -2.0, -1.7]}, "log10_rate_constant_per_s": {"rev-vdW-DF2": [-40.5, -30.2, -23.0], "r²SCAN+rVV10": [-45.5, -34.3, -26.5], "optB88-vdW": [-40.2, -30.0, -22.8], "RPBE": [-20.9, -14.0, -9.2], "range": [24.6, 20.3, 17.3], "range_without_RPBE": [5.3, 4.3, 3.7]}}, "in_rev-vdW-DF2": {"bonded": "Mo to 4 Mo; Br to 2 Mo; Br to 1 Mo (×2); O to 2 Mo", "bonds_to_the_slab_Å": {"Mo1–Mo(s)": [2.42, 2.59, 2.71, 3.05], "Br2–Mo(s)": [2.64, 2.8], "Br3–Mo(s)": [2.57], "Br4–Mo(s)": [2.57], "O5–Mo(s)": [2.04, 2.09]}, "own_bonds_Å": {"Mo1–Br2": 2.84, "Mo1–Br3": 2.77, "Mo1–Br4": 2.68, "Mo1–O5": 2.02}, "bader_charge_e": -1.77, "bader_charges_e": {"Mo1": 0.82, "Br2": -0.53, "Br3": -0.5, "Br4": -0.51, "O5": -1.05}, "work_function_eV": {"clean": 4.27, "with_it": 4.7}, "d_band_centre_of_the_bonded_atoms_when_clean_eV": -0.15, "largest_move_of_a_slab_atom_Å": 0.29, "wavenumbers_cm-1": "32 47 58 64 80 86 105 126 146 163 183 218 247 426 461", "structure_Å": "Mo1 0.00 0.00 1.30; Br2 -1.83 2.08 1.95; Br3 -1.98 -1.42 2.62; Br4 1.95 1.13 2.75; O5 0.82 -1.85 1.20; Mo(s) -0.35 1.26 -1.46; Mo(s) 0.52 -1.16 -0.75; Mo(s) 2.27 0.99 0.20; Mo(s) -2.23 -0.66 0.18; Mo(s) -2.89 1.81 -0.63; Mo(s) -1.14 3.78 0.05; Mo(s) 1.33 -3.49 0.11"}, "doubts": ["Some of these results are doubtful; see the notes after them."], "notes_on_the_results": {"doubts": ["In DFT 2 of its 3 starts didn't stay whole, and the lowest of those became MoOBr2* + Br*, so this minimum may be a high and short-lived one, whose energy is no guide to how strongly the face binds it."]}, "run_times": ["a search for a fragment's poses with the learned potential PET-MAD (89 atoms): 869 s on 16 vCPUs (Intel Xeon).", "relaxations with a learned potential, and not DFT (89 atoms): 18 s on one shared H100.", "rev-vdW-DF2 relaxation of a slab, 4 runs (84 to 89 atoms): 71 to 835 s each on 16 vCPUs (AMD EPYC, Intel Xeon).", "rev-vdW-DF2 single point on a slab, with a search for lower electronic states, 3 runs (84 to 89 atoms): 55 to 929 s each on 16 vCPUs (AMD EPYC, Intel Xeon).", "r²SCAN+rVV10 single point on a slab, with a search for lower electronic states, 2 runs (84 to 89 atoms): 183 to 387 s each on 16 vCPUs (AMD EPYC, Intel Xeon).", "optB88-vdW single point on a slab, with a search for lower electronic states, 2 runs (84 to 89 atoms): 81 to 143 s each on 16 vCPUs (Intel Xeon).", "RPBE single point on a slab, with a search for lower electronic states, 2 runs (84 to 89 atoms): 125 to 168 s each on 16 vCPUs (Intel Xeon).", "rev-vdW-DF2 force constants of an adsorbate by finite differences in the DFT code (89 atoms): 506 s on 16 vCPUs (AMD EPYC)."]}